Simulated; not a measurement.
{"formula": "Ba3In2Sn7", "space_group": "R-3m", "property": "relaxed structure and formation energy", "method": {"name": "r²SCAN", "program": "dft", "known_error": "On alloys and other crystals with few anions or none in our tests, it missed measured formation enthalpies by 0.05 eV per atom and volumes by 1.5% on average. Its competing phases and elements may have used any of our builds. Put on one zero, their energies agreed within 0.13 meV per atom in nine of ten, but about one magnetic run in fifty ended in another state."}, "notes": ["The values with spin–orbit coupling rest on a further run, with no atom moved. All the others leave it out.", "The hull is built from a list of measured and predicted phases of these elements, in the same method. Most of those were relaxed by a learned potential and then loosely by DFT, which in a few left the potential's cell as it was.", "The states at the Fermi level are averaged over about 0.1 eV.", "A label such as Ba1 counts that element's sites, in the structure's order.", "The formation energy is relative to bcc Ba, tetragonal In and grey Sn.", "Our list of phases has no other structure of this formula, so none was compared.", "r²SCAN puts grey tin, the reference for Sn, about 0.1 eV per atom too far below white tin, the metal (against the real difference in Mehl et al., arXiv:2010.07168). So a metal's formation energy can be about 0.1 eV too high for each Sn atom, as our fit to measured intermetallics also finds, with a wide scatter. That changes its energy above the hull only where elemental Sn is a competing phase."], "structure": {"cell": {"a": 6.609, "c": 30.481}, "sites": [["Ba", "3a", 0, 0, 0], ["Ba", "6c", 0, 0, 0.1407], ["In", "6c", 0, 0, 0.3409], ["Sn", "3b", 0, 0, 0.5], ["Sn", "18h", 0.156, 0.844, 0.251]], "relaxed_in": "r²SCAN", "before_relaxation": {"source": "a calculated one from the Alexandria database", "space_group": "R-3m", "cell": {"a": 6.545, "c": 31.462}, "sites": [["Ba", "3a", 0, 0, 0], ["Ba", "6c", 0, 0, 0.1405], ["In", "6c", 0, 0, 0.3359], ["Sn", "3b", 0, 0, 0.5], ["Sn", "18h", 0.1639, 0.8361, 0.2505]]}}, "values": {"formation_energy_eV_per_atom": -0.41, "energy_above_hull_meV_per_atom": 132, "cohesive_energy_eV_per_atom": 3.22, "band_gap_eV": 0.0, "states_at_fermi_level_per_eV_per_atom": 0.41, "unenhanced_sommerfeld_coefficient_mJ_per_K2_per_mol_of_atoms": 0.97, "density_g_per_cm3": 6.36, "volume_Å3_per_atom": 32.03, "magnetic_order": "none", "formation_energy_with_spin_orbit_eV_per_atom": -0.41, "band_gap_with_spin_orbit_eV": 0.0, "states_at_fermi_level_with_spin_orbit_per_eV_per_atom": 0.4, "dimensions_of_bonding": 3, "is_polar": false, "nearest_neighbours_Å": {"In–Sn": 3.05, "Sn–Sn": 3.09, "Ba–Sn": 3.75, "Ba–In": 3.82}, "neighbours": {"Ba1": "6 In at 3.82 Å, 12 Sn at 4.15 Å and 2 Ba at 4.29 Å", "Ba2": "12 Sn (6 at 3.75, 3 at 3.81 and 3 at 3.90 Å) and 4 Ba (3 at 4.13 and 1 at 4.29 Å)", "In": "6 Sn (3 at 3.05 and 3 at 3.27 Å) and 3 Ba at 3.82 Å", "Sn1": "6 Sn at 3.27 Å and 6 Ba at 3.90 Å", "Sn2": "2 In at 3.05 and 3.27 Å, 5 Sn (2 at 3.09, 1 at 3.27 and 2 at 3.52 Å) and 5 Ba (2 at 3.75, 1 at 3.81 and 2 at 4.15 Å) [icosahedron]"}, "shortest_distances_of_other_pairs_Å": {"In–In": 3.84}, "lowest_mixture_of_other_formulas": [{"formula": "BaSn2", "space_group": "P-3m1", "share_of_atoms": 0.625, "formation_energy_eV_per_atom": -0.696, "structure_is_from": "the Materials Project"}, {"formula": "BaIn4", "space_group": "I4/mmm", "share_of_atoms": 0.208, "formation_energy_eV_per_atom": -0.513, "structure_is_from": "the Materials Project"}, {"formula": "Sn", "share_of_atoms": 0.167}], "energy_above_that_mixture_meV_per_atom": 132}, "notes_on_the_results": {"notes": ["DFT reaches this structure both by itself and after a learned potential has taken the relaxation's first steps. No distortion of lower symmetry was looked for, except any that an order of spins or orbitals brings, so the crystal may be unstable against one.", "No moments survive from a start with parallel spins."]}, "run_times": {"relaxation_and_ground_state": ["The learned potential PET-MAD, first guess at the structure, which DFT may not use (12 atoms): 15 s on 4 vCPUs (AMD EPYC).", "r²SCAN single point, 5 runs (12 atoms): from 11 s (108 k-points, light settings) to 21 s (256 k-points) on 4 vCPUs (AMD EPYC), summing to 79 s.", "r²SCAN relaxation, 2 runs (12 atoms): 11 s (108 k-points, 6 steps) and 15 s (256 k-points, 4 steps) on 16 vCPUs.", "r²SCAN relaxation (12 atoms, 49 k-points, 5 steps): 16 s on 4 vCPUs (AMD EPYC).", "r²SCAN single point with band energies (12 atoms, 108 k-points, bands at 90 k-points): 15 s on 16 vCPUs (AMD EPYC).", "r²SCAN single point with density of states (12 atoms, 49 k-points, 392-point k-mesh for the density of states): 9 s on 16 vCPUs (AMD EPYC).", "r²SCAN+SOC single point with density of states (12 atoms, 49 k-points, 392-point k-mesh for the density of states): 1.7 min on 16 vCPUs (AMD EPYC).", "Together these used 47 vCPU-minutes."]}}